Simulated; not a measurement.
{"formula": "Cs4U2V2O13", "space_group": "Pmmn", "property": "orbital make-up of the electronic states", "method": {"name": "r²SCAN, with Löwdin's projections of the states", "program": "our DFT code", "known_error": "In our tests on 61 crystals, our DFT code and VASP agreed within 0.05 eV on a centre and 1 point on a share nine times in ten, but another choice of orbitals often changes a share by 10 to 60% of itself, and typically moves a centre by 0.1 eV, or by 0.3 for an early metal's d and 0.7 for a metal's p."}, "notes": ["Our DFT code projects the states on free atoms' orbitals, made orthogonal by Löwdin's method, and our own script averages over energy, so counts and shares are approximate.", "A shell's centre is the mean energy of the middle 80% of its filled states, over all its element's atoms, and its marks are the means around their 10% and 90% points. Its count includes its share of the bonds, so a formally empty shell has one too.", "What a shell has below the lowest energy that is counted, as in the 2s bands of N, O and F, is left out, so its count can be short.", "Energies are from the valence-band top, and states are counted down to −12 eV, or −17 for Cs 5p. A shell may have gaps between its marks, so its centre is a mean and needn't be a level. Weight in a distant band can pull a mark far out, and the centre too.", "In reality the 5f states of U are much changed by spin–orbit coupling and by correlation, which are left out, so their figures are only a rough guide.", "The shares of the highest filled and the lowest empty state are means over any states that are degenerate with them. Those within 0.3 eV can differ, since a flatter band nearby can outweigh that state.", "The rest of the states lies in shells that aren't named, such as most elements' outer s, or in no orbital, as between the atoms. Most metals' empty p shells aren't projected on, so their neighbours' counts and shares take in part of that weight.", "The empty d shell of Cs isn't projected on, so the other atoms' shares take in part of that weight.", "The d shell of U is wide enough to take in part of the neighbours' states, so its weight in the filled states can be too high.", "These states are calculated without spin–orbit coupling, which would split Cs 5p.", "The remaining notes are on the crystal's structure and ground state.", "Where empty 5f levels set the gap, that in r²SCAN can be far narrower than a hybrid functional's, and we haven't tested it against measurement.", "With spin–orbit coupling a gap in r²SCAN is usually too narrow, so it needn't be nearer the real one than the gap without."], "caution": "The crystal's structure or ground state is in some doubt; see the notes after the results.", "values": {"filled_shells": {"Cs 5p": {"electrons_per_atom": 5.9, "centre_eV": -6.68, "lower_mark_eV": -7.1, "upper_mark_eV": -5.7}, "U 6d": {"electrons_per_atom": 1.7, "centre_eV": -3.19, "lower_mark_eV": -5.0, "upper_mark_eV": -2.1}, "U 5f": {"electrons_per_atom": 2.5, "centre_eV": -1.74, "lower_mark_eV": -3.0, "upper_mark_eV": -0.2}, "V 3d": {"electrons_per_atom": 3.0, "centre_eV": -3.57, "lower_mark_eV": -4.6, "upper_mark_eV": -2.5}, "O 2p": {"electrons_per_atom": 4.7, "centre_eV": -2.35, "lower_mark_eV": -4.0, "upper_mark_eV": -0.8}}, "shares_within_0.3_eV_of_the_valence_band_top_percent": {"O 2p": 70, "U 5f": 21, "the rest": 8}, "shares_within_0.3_eV_of_the_conduction_band_bottom_percent": {"U 5f": 89, "V 3d": 7, "O 2p": 3, "the rest": 1}, "shares_of_the_highest_filled_state_percent": {"O 2p": 67, "U 5f": 23, "the rest": 10}, "shares_of_the_lowest_empty_state_percent": {"U 5f": 99, "V 3d": 1}}, "structure": {"origin_choice": 2, "cell": {"a": 8.449, "b": 13.66, "c": 7.189}, "sites": [["Cs", "2a", 0.25, 0.25, 0.2309], ["Cs", "2b", 0.25, 0.75, 0.8708], ["Cs", "4e", 0.25, 0.5542, 0.4877], ["U", "4c", 0, 0, 0], ["V", "4f", 0.0413, 0.25, 0.7148], ["O", "2a", 0.25, 0.25, 0.6688], ["O", "4e", 0.25, 0.5116, 0.9548], ["O", "4f", 0.5516, 0.25, 0.5142], ["O", "8g", -0.011, 0.1481, 0.8386], ["O", "8g", 0.0322, 0.0677, 0.2204]], "relaxed_in": "r²SCAN", "starting_structure": "a measured one from the Crystallography Open Database"}, "ground_state": {"method": "r²SCAN", "program": "our DFT code", "energy_above_hull_meV_per_atom": 0, "magnetic_order": "none"}, "notes_on_the_results": {"notes": ["The highest energy at which Cs 5p holds most of the states is −6.31 eV, and the next band begins 1.45 eV above that.", "The remaining notes are on the crystal's structure and ground state.", "The ground state's band edges weren't searched for again with spin–orbit coupling, so its gap with that may be too wide."]}, "run_times": {"this_property": ["Our DFT code, r²SCAN single point with density of states (42 atoms, 36 k-points, 224-point k-mesh for the density of states): 2.3 min on 16 vCPUs (AMD EPYC)."]}}